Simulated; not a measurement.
{"formula": "C13H9NOS", "space_group": "P2_1", "property": "relaxed structure and formation energy", "method": {"name": "r²SCAN+rVV10", "program": "dft", "known_error": "On molecular and organic crystals with hydrogen in our tests, none with a Hubbard U, it put 14 formation energies 0.1 eV per atom below their measured enthalpies, and made volumes 5% too small, on average. Its competing phases and elements may have used any of our builds. Put on one zero, their energies agreed within 0.13 meV per atom in nine of ten, but about one magnetic run in fifty ended in another state."}, "notes": ["A learned potential took the relaxation's first steps, and DFT finished it. No distortion of lower symmetry was looked for, except any that an order of spins or orbitals brings, so the crystal may be unstable against one.", "The hull is built from a list of measured and predicted phases of these elements, in the same method. Most of those were relaxed by a learned potential and then loosely by DFT, which in a few left the potential's cell as it was.", "The formation energy leaves out zero-point energy, which matters with so much hydrogen.", "The cohesive energy is relative to free atoms, and not to free molecules.", "An organic compound can lie far above the hull and still keep, since its bonds change only over high barriers.", "The groups are judged by their atoms' distances, and leave out bonds to metals.", "A label such as C1 counts that element's sites, in the structure's order.", "The formation energy is relative to graphite, H₂ molecules, O₂ molecules, N₂ molecules and orthorhombic S₈.", "Our list of phases has no other structure of this formula, so none was compared.", "In a crystal of molecules, the gap in r²SCAN+rVV10 was typically 35 to 45% narrower than by G₀W₀ in our tests."], "structure": {"cell": {"a": 3.817, "b": 12.345, "c": 10.344, "beta": 94.8}, "sites": [["C", "2a", 0.0728, 0, 0.3268], ["C", "2a", 0.0813, 0.2023, 0.2856], ["C", "2a", 0.0732, 0.8086, 0.3718], ["C", "2a", 0.1057, 0.3973, 0.2584], ["C", "2a", 0.0985, 0.8881, 0.8595], ["C", "2a", 0.123, 0.6943, 0.8335], ["C", "2a", 0.1338, 0.2932, 0.7452], ["C", "2a", 0.1311, 0.4754, 0.7885], ["C", "2a", 0.1723, 0.9123, 0.4071], ["C", "2a", 0.1933, 0.3051, 0.329], ["C", "2a", 0.192, 0.109, 0.3674], ["C", "2a", 0.2111, 0.7878, 0.9056], ["C", "2a", 0.2532, 0.1825, 0.7875], ["H", "2a", 0.1354, 0.159, 0.8764], ["H", "2a", 0.1522, 0.7397, 0.4323], ["H", "2a", 0.1713, 0.9595, 0.9166], ["H", "2a", 0.1978, 0.4758, 0.2942], ["H", "2a", 0.1867, 0.1229, 0.7118], ["H", "2a", 0.3278, 0.93, 0.497], ["H", "2a", 0.3524, 0.3082, 0.4204], ["H", "2a", 0.3739, 0.7832, 0.9966], ["H", "2a", 0.5376, 0.1816, 0.8101], ["O", "2a", 0.3844, 0.1211, 0.4683], ["N", "2a", 0.2335, 0.3755, 0.8236], ["S", "2a", 0.2804, 0.5729, 0.9018]], "relaxed_in": "r²SCAN+rVV10", "before_relaxation": {"source": "a measured one from the Crystallography Open Database", "space_group": "P2_1", "cell": {"a": 3.869, "b": 12.385, "c": 10.47, "beta": 95.02}, "sites": [["C", "2a", 0.0807, 0, 0.3256], ["C", "2a", 0.0839, 0.2022, 0.2837], ["C", "2a", 0.085, 0.8105, 0.3701], ["C", "2a", 0.0984, 0.3951, 0.2556], ["C", "2a", 0.1022, 0.8851, 0.8608], ["C", "2a", 0.1192, 0.6929, 0.8328], ["C", "2a", 0.1207, 0.2948, 0.7447], ["C", "2a", 0.1208, 0.4755, 0.7873], ["C", "2a", 0.1811, 0.9133, 0.4057], ["C", "2a", 0.19, 0.3047, 0.3262], ["C", "2a", 0.1966, 0.1092, 0.3649], ["C", "2a", 0.2136, 0.7852, 0.9038], ["C", "2a", 0.2366, 0.1838, 0.7866], ["H", "2a", 0.1059, 0.1602, 0.8576], ["H", "2a", 0.1573, 0.7507, 0.4227], ["H", "2a", 0.1621, 0.9475, 0.9106], ["H", "2a", 0.1716, 0.4644, 0.2861], ["H", "2a", 0.1949, 0.1335, 0.7146], ["H", "2a", 0.3157, 0.9257, 0.4846], ["H", "2a", 0.3281, 0.312, 0.4053], ["H", "2a", 0.3556, 0.7789, 0.9822], ["H", "2a", 0.4849, 0.1851, 0.8148], ["O", "2a", 0.3844, 0.1218, 0.4634], ["N", "2a", 0.2204, 0.3763, 0.8234], ["S", "2a", 0.2751, 0.5718, 0.8997]]}}, "values": {"formation_energy_eV_per_atom": -0.054, "energy_above_hull_meV_per_atom": 198, "cohesive_energy_eV_per_atom": 5.33, "band_gap_eV": 2.61, "gap_is_direct": false, "least_direct_gap_eV": 2.67, "density_g_per_cm3": 1.55, "volume_Å3_per_atom": 9.71, "magnetic_order": "none", "covalent_groups_of_non_metals_per_formula_unit": {"C13H9NOS": 1}, "dimensions_of_bonding": 0, "is_polar": true, "nearest_neighbours_Å": {"C–H": 1.08, "C–O": 1.23, "C–N": 1.33, "C–C": 1.38, "C–S": 1.74}, "neighbours": {"C1 and C2": "3 C at 1.40 to 1.47 Å", "C3, C4, C5, C9, C10 and C12": "1 H at 1.08 Å and 2 C at 1.38 to 1.40 Å (C–C–C 119 to 122°)", "C6": "2 C at 1.40 and 1.41 Å (120° apart) and 1 S at 1.74 Å", "C7": "1 N at 1.34 Å and 2 C at 1.40 and 1.49 Å", "C8": "1 N at 1.33 Å, 1 C at 1.40 Å (N–C–C 124°) and 1 S at 1.74 Å", "C11": "1 O at 1.23 Å and 2 C at 1.47 Å", "C13": "3 H (2 at 1.09 and 1 at 1.10 Å) and 1 C at 1.49 Å", "H1, H2, H3, H4, H5, H6, H7, H8 and H9": "1 C at 1.08 to 1.10 Å", "O": "1 C at 1.23 Å", "N": "2 C at 1.33 and 1.34 Å (118° apart)", "S": "2 C at 1.74 Å (104° apart)"}, "lowest_mixture_of_other_formulas": [{"formula": "C", "share_of_atoms": 0.49}, {"formula": "(NH4)2S", "space_group": "Fm-3m", "share_of_atoms": 0.165, "formation_energy_eV_per_atom": -0.377, "structure_is_from": "OQMD"}, {"formula": "CH4", "space_group": "I-43m", "share_of_atoms": 0.15, "formation_energy_eV_per_atom": -0.258, "structure_is_from": "the Materials Project"}, {"formula": "H2O", "space_group": "R-3", "share_of_atoms": 0.12, "formation_energy_eV_per_atom": -1.067, "structure_is_from": "the Materials Project"}, {"formula": "(NH4)2S5", "space_group": "P2_1/c", "share_of_atoms": 0.075, "formation_energy_eV_per_atom": -0.3, "structure_is_from": "the Materials Project"}], "energy_above_that_mixture_meV_per_atom": 198}, "measured": ["Measured at 120 K: a = 3.869 Å, b = 12.385 Å, c = 10.470 Å and β = 95.02° (Atkinson et al., Organic & biomolecular chemistry, 2006; COD 7150443). The relaxed volume is 2.8% smaller. In the measured cell, the relaxed fractional coordinates put every atom but H within 0.07 Å of its measured place, and every H within 0.22 Å. A measured place of H is often rough, above all where it was found with X-rays, which hardly see H and put it too near the atom that it is bonded to."], "notes_on_the_results": {"notes": ["The strongest bonds, judged by their lengths, form separate C₁₃H₉ONS groups, and the shortest contact between those is H–H at 2.08 Å. Between atoms other than H it is C–C at 3.34 Å.", "No moments survive from a start with parallel spins.", "The band gap is indirect, from a point near k = (0.24, 0, 0.01) to a point near k = (0.48, 0.33, 0.07). The least direct gap lies at a point near k = (0.29, 0, 0.06). Here k is in the reciprocal axes of the conventional cell."]}, "run_times": {"relaxation_and_ground_state": ["The learned potential PET-MAD, first guess at the structure, which DFT may not use (50 atoms): 40 s on 4 vCPUs (AMD EPYC).", "r²SCAN+rVV10 single point (50 atoms, 20 k-points, spin-polarised): 29 s on 16 vCPUs (Intel Xeon).", "r²SCAN+rVV10 relaxation, 3 runs (50 atoms): from 16 s (20 k-points, 2 steps) to 81 s (20 k-points, 14 steps) on 16 vCPUs (Intel Xeon), summing to 2.3 min.", "r²SCAN+rVV10 single point with band energies, 3 runs (50 atoms, 20 k-points): from 13 s (bands at 11 k-points) to 41 s (bands at 73 k-points) on 16 vCPUs (Intel Xeon), summing to 71 s.", "Together these used 66 vCPU-minutes."]}}